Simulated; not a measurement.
{"material": "amorphous SiO₂/largely crystalline HfO₂ with an oxide layer of 75% W and 25% Yb", "family": "dipole layers between amorphous silica and largely crystalline hafnia", "design": {"dopant": "W", "codopant": "Yb", "share": 25}, "added_cations_1e14_per_cm2": {"W": 5.44, "Yb": 1.81}, "method": "Learned potentials made this structure. NEP89 quenched the two films, and PET-MAD relaxed them, and then, with every mass set to 25 u, melted the middle of the stack at 5000 K, held it at 3200 K for 4.5 ps, cooled it to 1400 K in 9 ps and then to 100 K, and relaxed it. r²SCAN in VASP at 420 eV (PAW, Γ point, dipole correction) then relaxed it for up to 12 steps, towards 0.12 eV/Å. Atoms tagged 0 stayed where the potentials put them, and those tagged 2 moved as one body. A threshold shift is the vacuum step of a blank, which is the same stack with a layer of HfO₂, less this stack's. The learned potential is poor for open 4f shells, so it melted Lu in place of Yb, and only the DFT relaxation tells the two apart. There Yb is trivalent, with its 4f electrons held in the core, so their levels are left out of the gap. Our DFT code has no PAW file of Eu, Gd or Yb with 4f in the core, so VASP calculated these cells. The undoped ones are our DFT code's.", "check_against_measurements": "This method missed its check: for six elements, differences between mean shifts were 0.32 V off, where 0.25 was allowed and predicting no change gives 0.44. That supports a large change's direction, and not its size. The other quantities are unchecked. No measured shift was compared for W. No measured shift was compared for Yb.", "limits": "There is no silicon channel, gate metal or fixed charge, and the layer was put at the interface by hand. The potentials have no explicit long-range electrostatics. PET-MAD's energies favour large dipoles more than r²SCAN's do, so it probably exaggerates differences between layers. The slab's free faces can set its gap. The melt's height is fixed by an assumed volume for each oxide, which the added thickness mostly repeats.", "note": "This is one small glass. Its step scatters from glass to glass by 0.6 to 1.2 V, depending on the layer, so only the mean of many is a prediction. A state's shares are of its weight inside VASP's PAW spheres, and another division would give other shares.", "zero_of_the_shifts": "The blank only adds HfO₂ to HfO₂, which should shift nothing, yet its vacuum step lies 0.26 ± 0.05 V from that of the stack with no layer, for an unknown cause. So the zero of these shifts is unsure by about that much, and those from the blank were mostly more negative than the measured ones. This layer's mean shift is negative from the blank and positive from the stack with no layer, so the calculation doesn't show which way it moves a threshold.", "threshold_shift_of_all_cells_V": {"mean": -0.183, "standard_error": 0.09, "cells": 126, "mean_from_the_stack_with_no_layer": 0.083}, "r2SCAN": {"vacuum_step_hafnia_less_silica_eV": -0.23, "slab_gap_eV": 3.036, "highest_filled_state_shares": {"Si": 0.0, "O": 0.95, "Hf": 0.05, "Yb": 0.0, "W": 0.0}, "lowest_empty_state_shares": {"Si": 0.0, "O": 0.22, "Hf": 0.06, "Yb": 0.0, "W": 0.71}, "threshold_shift_V": -1.683, "largest_force_left_eV_per_angstrom": 0.749, "dopants": {"W": {"effective_coordination_number": 4.22, "oxygen_bond_angstrom": 1.818, "share_of_its_oxygens_on_Si": 0.15, "share_of_its_oxygens_on_Hf": 0.42}, "Yb": {"effective_coordination_number": 5.28, "oxygen_bond_angstrom": 2.222, "share_of_its_oxygens_on_Si": 0.45, "share_of_its_oxygens_on_Hf": 0.0}}, "Si_O_Si_bridges": 44, "oxygens_on_one_Si": 8, "O_O_bonds": 0}, "structure_from_the_learned_potentials": {"cell_angstrom": [10.5, 10.5, 30.0], "elements": "Si Si O O O O Si Si O Si Si Si O O Si O O O O O Si Si Si O Si Si O O Si Si O Si O O O O O Si Si O O O O O O O O O O O Si O Si O O O Si O O O Si O O O O O O O O Si Si O O O O O O O O Hf Hf O Hf Hf O O Hf O O Hf Hf O O O Hf O O O O O O O Hf O O Hf Hf Hf Hf O O Hf Hf O O O Hf Hf O O O O O O Hf O O Hf Hf O O O O Hf O O Hf O O O Hf O Hf O Yb O W O O Yb O O O O O O O O O O O O O W O O W W O W O O W", "tags": "01010001011101111101010101100000111011110001101110110101101000011001101012222211222222211221121212121111111222211221222111212212121221111122111111111111111111111111111111111", "positions_angstrom": [[0.085, 1.847, 6.194], [0.973, 8.041, 9.179], [5.733, 1.923, 8.857], [1.625, 3.084, 11.444], [9.48, 2.924, 5.563], [9.494, 8.159, 6.134], [8.336, 3.964, 6.19], [8.021, 6.758, 15.104], [6.788, 7.422, 5.905], [2.978, 2.245, 11.227], [6.886, 1.827, 9.936], [4.797, 1.55, 13.579], [6.843, 3.628, 5.616], [3.353, 6.856, 11.569], [4.843, 6.983, 10.962], [6.521, 0.542, 10.839], [5.565, 5.544, 10.834], [7.497, 7.215, 13.623], [8.656, 5.58, 6.086], [1.453, 7.558, 13.168], [0.212, 9.227, 6.486], [0.406, 4.058, 11.126], [4.4, 2.756, 8.462], [9.837, 3.874, 12.309], [8.275, 7.118, 6.566], [8.636, 6.933, 9.671], [1.38, 8.332, 10.778], [4.267, 8.167, 5.123], [3.259, 9.254, 5.873], [3.869, 7.798, 8.242], [1.657, 8.867, 5.762], [5.261, 3.991, 5.876], [8.515, 3.237, 14.418], [8.091, 5.466, 10.089], [7.711, 5.356, 15.845], [4.216, 2.88, 5.251], [5.719, 7.951, 11.9], [6.377, 0.248, 12.404], [6.979, 4.773, 11.056], [3.667, 2.975, 9.904], [1.594, 2.156, 5.645], [10.28, 0.24, 5.998], [2.362, 7.375, 8.669], [4.765, 7.816, 9.573], [7.053, 10.388, 16.464], [8.092, 7.309, 8.187], [8.388, 1.615, 9.366], [2.664, 0.676, 11.158], [6.849, 3.221, 10.729], [3.715, 9.208, 7.444], [8.801, 4.477, 13.375], [8.196, 7.84, 10.973], [5.203, 6.975, 5.802], [4.504, 7.181, 14.682], [8.313, 3.641, 7.771], [6.41, 1.643, 13.25], [7.281, 8.088, 12.325], [0.012, 2.103, 7.796], [10.235, 7.014, 9.391], [4.516, 6.73, 7.242], [3.172, 1.799, 5.922], [5.078, 5.465, 5.177], [3.427, 1.845, 7.533], [0.992, 5.596, 11.245], [10.149, 3.661, 9.748], [3.462, 0.288, 5.366], [4.916, 3.97, 7.489], [4.763, 10.463, 12.886], [7.445, 9.635, 12.801], [9.313, 2.744, 8.664], [1.725, 6.944, 11.722], [0.502, 9.185, 8.104], [0.199, 0.956, 19.208], [4.276, 4.433, 23.064], [1.8, 2.677, 24.822], [4.608, 6.182, 24.876], [9.858, 2.675, 24.876], [1.8, 6.18, 24.823], [8.181, 0.925, 19.322], [6.798, 4.352, 17.306], [3.166, 9.679, 23.349], [7.048, 9.681, 24.82], [5.754, 7.928, 24.45], [0.502, 4.425, 24.452], [4.276, 0.93, 23.065], [1.748, 7.93, 22.863], [0.501, 7.926, 24.45], [5.363, 7.91, 19.243], [9.724, 9.734, 17.17], [0.504, 0.926, 24.452], [8.416, 9.678, 23.349], [7.794, 3.817, 19.042], [5.565, 6.146, 20.961], [9.528, 0.927, 23.064], [4.094, 2.758, 19.551], [6.999, 7.926, 22.863], [2.894, 2.714, 21.242], [1.8, 9.678, 24.822], [0.405, 9.708, 21.004], [7.05, 6.181, 24.823], [5.659, 9.801, 20.842], [2.929, 9.664, 21.23], [6.826, 4.522, 20.716], [2.39, 5.402, 15.123], [6.615, 2.433, 16.806], [1.501, 7.98, 20.782], [1.493, 4.412, 20.779], [3.165, 6.182, 23.349], [5.751, 0.928, 24.451], [4.608, 9.678, 24.876], [7.046, 2.678, 24.821], [4.165, 9.637, 19.447], [9.503, 9.841, 19.517], [9.859, 6.176, 24.874], [1.748, 4.429, 22.866], [5.184, 4.6, 15.953], [8.415, 2.676, 23.35], [8.416, 6.177, 23.349], [4.606, 2.682, 24.877], [8.202, 9.546, 21.156], [5.557, 1.2, 18.953], [0.458, 6.119, 17.236], [9.526, 4.424, 23.065], [8.186, 2.691, 21.241], [3.166, 2.681, 23.349], [6.998, 0.928, 22.865], [10.424, 7.991, 19.181], [5.751, 4.43, 24.452], [9.419, 2.591, 19.512], [6.996, 4.43, 22.866], [8.41, 6.146, 18.302], [1.748, 0.931, 22.864], [9.527, 7.928, 23.062], [6.79, 7.898, 20.717], [6.921, 7.697, 16.106], [2.872, 6.231, 21.217], [6.759, 1.035, 20.718], [3.053, 0.959, 19.437], [4.277, 7.93, 23.062], [9.858, 9.676, 24.876], [1.564, 0.943, 20.775], [0.436, 6.186, 20.638], [4.095, 6.274, 19.492], [5.443, 4.644, 18.879], [2.646, 9.626, 12.527], [10.496, 4.36, 19.176], [3.984, 5.929, 15.753], [4.479, 10.119, 17.373], [3.898, 2.478, 12.614], [0.684, 6.644, 15.095], [8.066, 6.227, 21.127], [3.941, 2.454, 17.442], [1.672, 10.351, 14.178], [1.422, 8.412, 16.043], [9.423, 5.758, 14.143], [2.898, 4.444, 19.337], [0.711, 3.155, 15.214], [3.801, 6.521, 17.419], [2.825, 8.038, 19.297], [5.612, 2.796, 20.915], [9.197, 7.83, 15.613], [4.567, 1.404, 15.143], [1.75, 0.565, 16.868], [10.093, 6.164, 18.758], [7.788, 8.721, 18.674], [7.428, 4.839, 12.602], [0.863, 10.08, 15.821], [5.15, 1.265, 16.978], [0.392, 2.687, 20.989], [9.713, 2.427, 15.554], [9.842, 0.672, 15.102], [9.401, 2.676, 17.273], [7.987, 8.974, 16.885]]}, "structure_after_r2SCAN": {"cell_angstrom": [10.5, 10.5, 30.0], "elements": "Si Si O O O O Si Si O Si Si Si O O Si O O O O O Si Si Si O Si Si O O Si Si O Si O O O O O Si Si O O O O O O O O O O O Si O Si O O O Si O O O Si O O O O O O O O Si Si O O O O O O O O Hf Hf O Hf Hf O O Hf O O Hf Hf O O O Hf O O O O O O O Hf O O Hf Hf Hf Hf O O Hf Hf O O O Hf Hf O O O O O O Hf O O Hf Hf O O O O Hf O O Hf O O O Hf O Hf O Yb O W O O Yb O O O O O O O O O O O O O W O O W W O W O O W", "tags": "01010001011101111101010101100000111011110001101110110101101000011001101012222211222222211221121212121111111222211221222111212212121221111122111111111111111111111111111111111", "positions_angstrom": [[0.085, 1.847, 6.194], [0.966, 8.032, 9.169], [5.733, 1.923, 8.857], [1.638, 3.04, 11.465], [9.48, 2.924, 5.563], [9.494, 8.159, 6.134], [8.336, 3.964, 6.19], [8.12, 7.333, 15.097], [6.788, 7.422, 5.905], [3.055, 2.263, 11.258], [6.87, 1.913, 9.956], [5.012, 1.925, 13.544], [6.843, 3.628, 5.616], [3.427, 7.104, 11.588], [4.9, 7.171, 10.946], [6.531, 0.669, 10.91], [5.589, 5.718, 10.83], [7.404, 7.457, 13.646], [8.656, 5.58, 6.086], [1.528, 7.675, 13.155], [0.212, 9.227, 6.486], [0.503, 4.115, 11.093], [4.4, 2.756, 8.462], [9.886, 4.12, 12.258], [8.275, 7.118, 6.566], [8.657, 6.965, 9.662], [1.316, 8.357, 10.732], [4.267, 8.167, 5.123], [3.259, 9.254, 5.873], [3.869, 7.798, 8.242], [1.657, 8.867, 5.762], [5.261, 3.991, 5.876], [8.622, 3.76, 14.471], [8.104, 5.504, 10.045], [8.168, 5.981, 15.976], [4.216, 2.88, 5.251], [5.776, 8.191, 11.837], [6.557, 0.482, 12.497], [6.974, 4.89, 11.031], [3.644, 2.997, 9.876], [1.594, 2.156, 5.645], [10.28, 0.24, 5.998], [2.362, 7.375, 8.669], [4.813, 7.918, 9.522], [7.312, 11.038, 16.208], [8.092, 7.309, 8.187], [8.376, 1.662, 9.404], [2.932, 0.678, 11.352], [6.801, 3.346, 10.69], [3.715, 9.208, 7.444], [8.898, 4.876, 13.274], [8.241, 7.903, 10.964], [5.203, 6.975, 5.802], [4.26, 8.349, 14.453], [8.313, 3.641, 7.771], [6.641, 1.959, 13.204], [7.337, 8.288, 12.289], [0.012, 2.103, 7.796], [10.244, 6.98, 9.355], [4.516, 6.73, 7.242], [3.172, 1.799, 5.922], [5.078, 5.465, 5.177], [3.427, 1.845, 7.533], [1.198, 5.631, 11.192], [10.197, 3.672, 9.735], [3.462, 0.288, 5.366], [4.916, 3.97, 7.489], [5.009, 10.766, 13.124], [7.615, 9.821, 12.782], [9.313, 2.744, 8.664], [1.777, 7.068, 11.695], [0.502, 9.185, 8.104], [0.361, 1.85, 19.118], [4.443, 5.384, 22.969], [1.966, 3.629, 24.727], [4.775, 7.134, 24.781], [10.025, 3.626, 24.781], [1.966, 7.131, 24.728], [8.349, 1.841, 19.279], [6.917, 5.146, 17.248], [3.332, 10.63, 23.254], [7.215, 10.632, 24.725], [5.92, 8.88, 24.355], [0.669, 5.376, 24.356], [4.443, 1.882, 22.97], [1.915, 8.881, 22.768], [0.668, 8.877, 24.355], [5.52, 8.835, 19.22], [9.91, 10.36, 16.991], [0.671, 1.877, 24.357], [8.583, 10.63, 23.254], [7.963, 4.73, 18.931], [5.759, 7.052, 20.862], [9.695, 1.878, 22.969], [4.249, 3.722, 19.482], [7.165, 8.877, 22.768], [3.06, 3.674, 21.152], [1.966, 10.629, 24.727], [0.567, 10.641, 20.919], [7.217, 7.132, 24.728], [5.843, 10.77, 20.734], [3.086, 10.597, 21.149], [7.005, 5.454, 20.635], [2.734, 6.123, 15.262], [6.762, 3.264, 16.668], [1.675, 8.922, 20.712], [1.652, 5.329, 20.717], [3.332, 7.133, 23.254], [5.918, 1.88, 24.356], [4.774, 10.63, 24.781], [7.213, 3.629, 24.726], [4.32, 10.538, 19.399], [9.652, 10.75, 19.453], [10.026, 7.128, 24.779], [1.915, 5.38, 22.771], [5.534, 5.84, 15.76], [8.582, 3.627, 23.255], [8.583, 7.128, 23.254], [4.772, 3.633, 24.782], [8.384, 10.447, 21.073], [5.754, 2.246, 18.871], [0.524, 6.887, 17.274], [9.693, 5.376, 22.97], [8.348, 3.652, 21.149], [3.332, 3.632, 23.254], [7.165, 1.879, 22.77], [10.618, 8.922, 19.131], [5.918, 5.381, 24.357], [9.594, 3.486, 19.461], [7.163, 5.381, 22.771], [8.497, 7.205, 18.336], [1.915, 1.882, 22.769], [9.694, 8.879, 22.967], [6.974, 8.838, 20.64], [7.052, 8.294, 16.067], [3.06, 7.177, 21.137], [6.905, 2.005, 20.641], [3.258, 1.897, 19.386], [4.444, 8.882, 22.967], [10.025, 10.627, 24.78], [1.734, 1.86, 20.686], [0.626, 7.129, 20.615], [4.272, 7.201, 19.444], [5.578, 5.538, 18.794], [3.059, 9.606, 12.863], [10.577, 5.286, 19.245], [4.184, 7.032, 15.662], [4.759, 10.981, 17.386], [4.078, 2.722, 12.506], [0.727, 6.918, 15.075], [8.257, 7.161, 21.049], [4.049, 3.397, 17.343], [1.968, 10.745, 14.168], [1.552, 8.794, 15.885], [9.53, 6.223, 13.882], [3.038, 5.396, 19.257], [0.778, 4.342, 15.152], [4.028, 7.54, 17.348], [2.996, 8.958, 19.226], [5.772, 3.763, 20.848], [9.32, 8.428, 15.406], [4.756, 2.128, 15.099], [2.104, 0.858, 16.909], [10.187, 7.097, 18.802], [7.923, 9.672, 18.594], [7.46, 5.064, 12.551], [1.12, 10.523, 15.786], [5.262, 2.174, 16.941], [0.576, 3.577, 20.915], [9.997, 3.217, 15.558], [10.387, 1.511, 15.095], [9.637, 3.454, 17.272], [8.162, 9.638, 16.774]]}, "run_times": ["melt and quench of 2 cells with the learned potential PET-MAD, 64 runs (173 atoms): 2,274 to 6,916 s each on 4 vCPUs (AMD EPYC, Intel Xeon).", "r²SCAN relaxation in VASP, 128 runs (173 atoms): 1,358 to 14,206 s each on 16 vCPUs (AMD EPYC, Intel Xeon).", "HSE06 single point in VASP, 4 runs (173 atoms): 2,264 to 3,886 s each on 16 vCPUs (AMD EPYC, Intel Xeon)."]}